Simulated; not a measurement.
{"formula": "KTl2UCl8", "space_group": "P2/m", "property": "orbital make-up of the electronic states", "method": {"name": "r²SCAN+rVV10, with Löwdin's projections of the states", "program": "our DFT code", "known_error": "In our tests on 61 crystals, our DFT code and VASP agreed within 0.05 eV on a centre and 1 point on a share nine times in ten, but another choice of orbitals often changes a share by 10 to 60% of itself, and typically moves a centre by 0.1 eV, or by 0.3 for an early metal's d and 0.7 for a metal's p."}, "notes": ["Our DFT code projects the states on free atoms' orbitals, made orthogonal by Löwdin's method, and our own script averages over energy, so counts and shares are approximate.", "A shell's centre is the mean energy of the middle 80% of its filled states, over all its element's atoms, and its marks are the means around their 10% and 90% points. Its count includes its share of the bonds, so a formally empty shell has one too.", "Energies are from the valence-band top, and states are counted down to −12 eV, or −17 for K 3p, Tl 6s, Tl 6p, U 6d and Cl 3p. A shell may have gaps between its marks, so its centre is a mean and needn't be a level. Weight in a distant band can pull a mark far out, and the centre too.", "In reality the 5f states of U are much changed by spin–orbit coupling and by correlation, which are left out, so their figures are only a rough guide.", "The shares of the highest filled and the lowest empty state are means over any states that are degenerate with them. Those within 0.3 eV can differ, since a flatter band nearby can outweigh that state.", "The rest of the states lies in shells that aren't named, such as most elements' outer s, or in no orbital, as between the atoms. Most metals' empty p shells aren't projected on, so their neighbours' counts and shares take in part of that weight.", "The d shell of U is wide enough to take in part of the neighbours' states, so its weight in the filled states can be too high.", "These states are calculated without spin–orbit coupling, which would split Tl 6p.", "The remaining notes are on the crystal's structure and ground state.", "A partly filled 5f shell has several states in r²SCAN, and a calculation can end in one that is up to 0.1 eV per atom above the lowest, with another gap and another ranking of the magnetic orders. In our tests against measurement, r²SCAN bound uranium's fluorides and chlorides too strongly, by 0.06 to 0.24 eV per atom, and most at its highest valences.", "The ground state's moments on uranium are the spins alone, without the orbital moments that spin–orbit coupling brings. The real moments on uranium, and their order, may be quite different, or they may vanish.", "r²SCAN puts the filled 5f levels of uranium too high and the empty ones too low, so the real gap may be much wider than r²SCAN's, as it was by 1.5 to 2 eV in our tests of three dioxides.", "r²SCAN+rVV10 can choose the wrong magnetic order, or give one to a crystal that really has none."], "caution": "The crystal's structure or ground state is in some doubt; see the notes after the results.", "values": {"filled_shells": {"K 3p": {"electrons_per_atom": 6.0, "centre_eV": -12.2, "lower_mark_eV": -12.3, "upper_mark_eV": -12.1}, "Tl 6s": {"electrons_per_atom": 1.9, "centre_eV": -3.08, "lower_mark_eV": -4.6, "upper_mark_eV": -0.2}, "Tl 6p": {"electrons_per_atom": 0.7, "centre_eV": null, "lower_mark_eV": null, "upper_mark_eV": -0.4}, "U 6d": {"electrons_per_atom": 2.4, "centre_eV": null, "lower_mark_eV": null, "upper_mark_eV": -2.9}, "U 5f": {"electrons_per_atom": 2.7, "centre_eV": -1.7, "lower_mark_eV": -2.9, "upper_mark_eV": -0.5}, "Cl 3p": {"electrons_per_atom": 5.3, "centre_eV": -2.42, "lower_mark_eV": -4.0, "upper_mark_eV": -0.9}}, "shares_within_0.3_eV_of_the_valence_band_top_percent": {"Cl 3p": 63, "Tl 6s": 26, "Tl 6p": 6, "U 5f": 3, "U 6d": 1, "the rest": 1}, "shares_within_0.3_eV_of_the_conduction_band_bottom_percent": {"U 5f": 81, "Cl 3p": 16, "the rest": 2}, "shares_of_the_highest_filled_state_percent": {"Cl 3p": 65, "Tl 6s": 25, "Tl 6p": 5, "U 5f": 4, "the rest": 2}, "shares_of_the_lowest_empty_state_percent": {"U 5f": 77, "Cl 3p": 19, "Tl 6p": 1, "the rest": 3}, "other_spins_edge_below_the_valence_band_top_eV": 0.03, "other_spins_edge_above_the_conduction_band_bottom_eV": 0.3, "top_and_bottom_have_opposite_spins": true}, "structure": {"cell": {"a": 5.828, "b": 9.322, "c": 7.517, "beta": 106.31}, "sites": [["K", "1a", 0, 0, 0], ["Tl", "2l", 0.5, 0.2286, 0.5], ["U", "1b", 0, 0.5, 0], ["Cl", "2m", 0.5235, 0, 0.2477], ["Cl", "2n", 0.4236, 0.5, 0.199], ["Cl", "4o", 0.067, 0.3017, 0.7856]], "relaxed_in": "r²SCAN+rVV10", "starting_structure": "a calculated one from the Alexandria database"}, "ground_state": {"method": "r²SCAN+rVV10", "program": "our DFT code", "energy_above_hull_meV_per_atom": 65, "magnetic_order": "ferromagnetic", "kind_of_order_is_decided_in_this_method": false}, "notes_on_the_results": {"notes": ["Part of Tl 6p lies far down, among the s bands, which pull its lower mark down to −14.1 eV, and can pull its centre too, which comes out at −4.36 eV, so neither is given as a value.", "Part of U 6d lies far down, among the s bands, which pull its lower mark down to −15.2 eV, and can pull its centre too, which comes out at −6.00 eV, so neither is given as a value.", "The highest energy at which K 3p holds most of the states is −12.06 eV, and the next band begins 2.35 eV above that.", "The remaining notes are on the crystal's structure and ground state.", "The crystal's relaxation moved far from the starting structure.", "The crystal's strongest bonds, judged by their lengths, formed layers before its relaxation, and now form a three-dimensional network.", "The magnetic order is undecided, since the lowest states are too close to rank with confidence.", "The gap depends on the order: in r²SCAN+rVV10 and on the same k-points, another state, with opposed spins and no net moment, has a gap that is 0.05 eV wider."]}, "run_times": {"this_property": ["Our DFT code, r²SCAN+rVV10 single point with density of states (12 atoms, 60 k-points, 480-point k-mesh for the density of states, spin-polarised): 96 s on 16 vCPUs (Intel Xeon)."]}}